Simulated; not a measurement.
{"formula": "MgFe3Cr2V(PO4)6", "space_group": "P1", "property": "refractive index and optical absorption", "method": {"name": "r²SCAN+U by independent particles, moved to HSE06's gap, without excitons, local fields, phonons or spin–orbit coupling", "program": "dft", "known_error": "We have no test on magnets, and in our tests on 54 other crystals with direct gaps over 1.2 eV, it missed the refractive index measured below the gap by 3% on average."}, "notes": ["HSE06 can hold up moments and open a false gap in a compound that is really a metal, as many with one d electron or a mixed valence are.", "The onsets share the error of HSE06's gap. In our tests on 44 magnetic insulators of 3d metals, HSE06 missed the measured gap, mostly an edge of absorption, by 0.7 eV on average, and was usually too wide.", "The remaining notes are on the crystal's structure and ground state.", "In our tests on oxides, the gap in r²SCAN with a U missed measured ones by 0.5 eV on average, and was about as often too wide as too narrow.", "r²SCAN+U can choose the wrong magnetic order, or give one to a crystal that really has none."], "caution": "Some of these results are doubtful; see the notes after them.", "values": {"refractive_index_at_long_wavelengths": 1.84, "electronic_permittivity": 3.37, "refractive_index_at_589_nm": 1.7, "refractive_index_at_589_nm_by_polarisation": {"at 48° from c": 1.54, "at 24° from a": 1.76, "at 42° from b": 1.79}, "birefringence_at_long_wavelengths": 0.153, "birefringence_at_589_nm": 0.256, "abbe_number": null, "onset_of_direct_absorption_at_1_per_μm_eV": 1.76, "onset_above_band_gap_eV": 0.07, "onset_of_direct_absorption_at_10_per_μm_eV": 1.78, "direct_absorption_at_589_nm_per_μm": 0.31, "efficiency_of_an_ideal_solar_cell_0.5_μm_thick_by_direct_absorption_percent": 22.7}, "structure": {"cell": {"a": 8.368, "b": 8.42, "c": 8.615, "alpha": 93.02, "beta": 117.01, "gamma": 118.31}, "sites": [["Mg", "1a", 0.0052, 0.0004, -0.001], ["Fe", "1a", 0.3951, 0.7182, 0.5109], ["Fe", "1a", 0.4324, 0.2404, 0.0301], ["Fe", "1a", 0.8099, 0.006, 0.2177], ["Cr", "1a", 0.1104, 0.371, 0.8577], ["Cr", "1a", 0.1207, 0.8726, 0.3787], ["V", "1a", 0.8189, 0.4993, 0.7119], ["P", "1a", 0.2989, 0.8212, 0.107], ["P", "1a", 0.3237, 0.3117, 0.3326], ["P", "1a", 0.5878, 0.6026, 0.8922], ["P", "1a", 0.6433, 0.1154, 0.8319], ["P", "1a", 0.885, 0.9044, 0.6036], ["P", "1a", 0.902, 0.4243, 0.3987], ["O", "1a", 0.0455, 0.0911, 0.781], ["O", "1a", 0.0848, 0.6225, 0.4256], ["O", "1a", 0.1299, 0.1033, 0.2903], ["O", "1a", 0.1349, 0.6261, 0.9469], ["O", "1a", 0.2531, 0.9719, 0.0429], ["O", "1a", 0.2721, 0.8083, 0.2724], ["O", "1a", 0.2794, 0.287, 0.1329], ["O", "1a", 0.2973, 0.4689, 0.3774], ["O", "1a", 0.4189, 0.4497, 0.9266], ["O", "1a", 0.4515, 0.9581, 0.6455], ["O", "1a", 0.4708, 0.6636, 0.7427], ["O", "1a", 0.5232, 0.88, 0.1576], ["O", "1a", 0.527, 0.3338, 0.4783], ["O", "1a", 0.5508, 0.1809, 0.9165], ["O", "1a", 0.6623, 0.8649, 0.5231], ["O", "1a", 0.6917, 0.4038, 0.2621], ["O", "1a", 0.6966, 0.524, 0.8464], ["O", "1a", 0.7801, 0.0531, 0.9694], ["O", "1a", 0.7805, 0.7782, 0.0737], ["O", "1a", 0.8064, 0.2768, 0.8007], ["O", "1a", 0.9021, 0.7474, 0.6716], ["O", "1a", 0.9096, 0.2599, 0.3298], ["O", "1a", 0.9343, 0.4281, 0.5894], ["O", "1a", 0.9448, 0.9323, 0.4561]], "relaxed_in": "r²SCAN+U (U = 2.5 eV on Fe, 1 eV on Cr and 1 eV on V)", "starting_structure": "a calculated one from the Materials Project"}, "ground_state": {"method": "r²SCAN+U", "program": "dft", "energy_above_hull_meV_per_atom": 99, "magnetic_order": "ferrimagnetic"}, "notes_on_the_results": {"notes": ["Every transition is moved up by 1.23 eV, which makes the least direct gap 1.76 eV, as in HSE06. The band gap in HSE06 is 1.69 eV, and without a phonon or the flip of a spin nothing is absorbed between the two.", "The transition across r²SCAN+U's least direct gap, at Γ, is weak: its Kane energy 2|p|²/m is 0.04 eV, as a mean over polarisations. No transition at that point up to 3.0 eV higher has a mean Kane energy of 1 eV. But absorption is strong just above that gap, so the transition across the least direct gap doesn't describe the edge.", "Some polarisation reaches 1 per μm at 1.76 eV, and at 1.92 eV all of them do, a spread of 0.16 eV. The first polarisation lies at 50° from a and the last at 52° from b, 88° apart.", "Up to 9 eV, the mean ε₂, smoothed by 0.1 eV, has 5 peaks, of which the lowest in energy and the most prominent are 1.7 at 1.8 eV, 0.60 at 2.5 eV, 0.68 at 3.0 eV and 1.6 at 4.9 eV.", "Light of 589 nm lies above the direct gap, so the index there is the real part of a complex one, which we haven't tested and which can change fast with the wavelength. The mean index rises by 0.2486 from 656 to 486 nm, for an Abbe number of 2.9, which doesn't count, since the crystal absorbs at or near those wavelengths.", "Sunlight (AM1.5G) offers 22.6 mA/cm² above the band gap of 1.69 eV, of which a film 500 nm thick on a mirror, with no reflection at its front, absorbs 17.8 by direct transitions. With only the radiative loss of a perfect absorber with that gap, a film's efficiency would be 22.7%. That is as uncertain as the absorption near the edge.", "The shift exceeds the gap that it corrects, so the strength of the absorption near the edge is uncertain. Where that absorption is strong, the index is uncertain too, even at long wavelengths. In a magnet one shift for all transitions is crude, and those within an ion's own shell, which colour many such crystals, are missing."]}, "run_times": {"this_property": ["HSE06 single point with band energies (37 atoms, 3×3×3 k-mesh, bands at 7 k-points, spin-polarised): 4.1 min on 32 vCPUs (Intel Xeon).", "r²SCAN+U single point with independent-particle optics (37 atoms, 120 k-points, 60-point k-mesh for the optics, 269 bands, k·p interpolation between the k-points, spin-polarised): 4.2 min on 16 vCPUs (AMD EPYC).", "r²SCAN+U single point with independent-particle optics (37 atoms, 120 k-points, 1 k-point for the optics, 76 empty bands, spin-polarised): 13 min on 16 vCPUs (Intel Xeon).", "Together these used 6.7 vCPU-hours."]}}